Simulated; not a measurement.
{"formula": "K4UO2(PO4)2", "space_group": "P4_2/nmc", "property": "dielectric response", "method": {"name": "r²SCAN perturbation theory, at 0 K", "program": "dft", "known_error": "In our tests against measurements, in r²SCAN, electronic permittivities under 5, in transition metals' compounds, were typically 10% off (4 crystals), and static ones under 20 were 4% off (85, mostly measured at room temperature), but no tested crystal had Pa or a heavier actinide."}, "notes": ["The indices and the reflectance, at normal incidence, hold well below the gap and above the vibrations, and the polarisability is by Clausius and Mossotti's relation. A single permittivity is a mean over directions, and the single index and the reflectance follow from the mean electronic permittivity. The principal indices are listed lowest first, and the birefringence is their spread.", "Tensors have x along a and y in the plane of a and b, and a Born tensor is that of the atom at its site's listed position, with a row for each direction of the field. An element's sites are numbered in the structure's order.", "The listed frequencies are harmonic, at Γ and transverse, with each degenerate set given once. Stability away from Γ wasn't calculated.", "The values leave out spin–orbit coupling.", "The remaining notes are on the crystal's structure and ground state.", "Where empty 5f levels set the gap, that in r²SCAN can be far narrower than a hybrid functional's, and we haven't tested it against measurement.", "With spin–orbit coupling a gap in r²SCAN is usually too narrow, so it needn't be nearer the real one than the gap without."], "values": {"static_permittivity": 7.83, "electronic_permittivity": 2.67, "ionic_permittivity": 5.16, "refractive_index": 1.63, "principal_refractive_indices": [1.591, 1.656, 1.656], "birefringence": 0.065, "reflectance_below_the_gap": 0.058, "electronic_polarisability_Å3_per_formula_unit": 24.1, "static_permittivity_tensor": [[8.87, 0, 0], [0, 8.87, 0], [0, 0, 5.74]], "electronic_permittivity_tensor": [[2.74, 0, 0], [0, 2.74, 0], [0, 0, 2.53]], "born_charges_e": [{"site": "K", "mean": 1.22, "tensor": [[1.22, 0, 0], [0, 1.15, 0.09], [0, 0.12, 1.3]]}, {"site": "U", "mean": 5.14, "tensor": [[5.29, 0, 0], [0, 5.29, 0], [0, 0, 4.84]]}, {"site": "P", "mean": 3.62, "tensor": [[2.84, 0, 0], [0, 4.78, 0], [0, 0, 3.25]]}, {"site": "O1", "mean": -1.4, "tensor": [[-0.73, 0, 0], [0, -0.79, 0], [0, 0, -2.69]]}, {"site": "O2", "mean": -1.57, "tensor": [[-1.42, 0, 0], [0, -1.81, 0.39], [0, 0.52, -1.48]]}, {"site": "O3", "mean": -2.04, "tensor": [[-0.89, 0, 0], [0, -3.93, -0.8], [0, -0.62, -1.31]]}], "infrared_active_frequencies_cm-1": [48, 72, 104, 117, 121, 125, 136, 155, 178, 210, 263, 315, 431, 522, 549, 608, 845, 865, 930, 1030, 1113], "permittivity_that_each_adds": [0.41, 0.08, 1.5, 0.01, 0.19, 0.29, 0.21, 0.43, 0.15, 0.12, 0.33, 0.78, 0.01, 0.04, 0.01, 0.02, 0.08, 0.35, 0.03, 0.06, 0.06], "other_optical_frequencies_cm-1": [35, 53, 63, 71, 77, 81, 85, 98, 102, 102, 106, 113, 118, 121, 122, 138, 139, 139, 141, 141, 147, 168, 173, 176, 180, 213, 265, 316, 362, 364, 388, 389, 418, 427, 430, 522, 553, 610, 616, 621, 762, 780, 851, 865, 940, 959, 959, 1065, 1074, 1076, 1120], "highest_polar_longitudinal_frequency_cm-1": 1140}, "structure": {"origin_choice": 2, "cell": {"a": 6.901, "c": 11.843}, "sites": [["K", "8g", 0.25, 0.0024, 0.5784], ["U", "2a", 0.75, 0.25, 0.75], ["P", "4d", 0.25, 0.25, 0.331], ["O", "4c", 0.75, 0.25, 0.5961], ["O", "8g", 0.25, 0.0664, 0.902], ["O", "8g", 0.25, 0.075, 0.2457]], "relaxed_in": "r²SCAN", "starting_structure": "a calculated one from the Materials Project"}, "ground_state": {"method": "r²SCAN", "program": "dft", "energy_above_hull_meV_per_atom": 0, "magnetic_order": "none"}, "notes_on_the_results": {"notes": ["Of the 5.16 that the ions add to the mean permittivity, 1.50 comes from the vibration at 104 cm⁻¹ (kinetic energy 52% O and 41% K), 0.78 from that at 315 cm⁻¹ (83% O and 13% U) and 0.43 from that at 155 cm⁻¹ (49% O, 19% P, 18% K and 14% U). The lowest vibration that adds 0.1 or more is at 48 cm⁻¹ (45% K and 43% O), and adds 0.41. The polar vibrations' mean frequency, weighted by what each adds and taken over inverse squares, is 112 cm⁻¹.", "The lowest optical vibration's kinetic energy is 64% K and 36% O, and the highest one's 55% O and 45% P.", "The structure's symmetry forbids piezoelectricity."]}, "run_times": {"this_property": ["r²SCAN DFPT Γ-point phonons, permittivity and Born charges with their ground state (34 atoms, 36 k-points, 144-point k-mesh for the field's response in a reduced basis): 17 min on 16 vCPUs (AMD EPYC)."]}}